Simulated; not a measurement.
{"formula": "SrMg3Ag2", "space_group": "C2/m", "property": "optical response and colour of a metal", "method": {"name": "r²SCAN", "program": "dft", "known_error": "In our tests on 21 metals, its reflectance near 633 nm missed the measured one by 4 percentage points in the median, but by 19 to 28 in copper, TiN and AuAl₂, and in an earlier test by 38 in VN."}, "notes": ["The spectrum is that of independent particles, without local fields or spin–orbit coupling. The free electrons' damping isn't calculated, but taken as 0.1 eV. The transitions between bands are smeared by 0.1 eV, and their lifetimes, which would smooth peaks and dips, are left out.", "A reflectance is a flat surface's at normal incidence, and the colour is that of its mirror reflection in daylight. They and ε are means over polarisations. The film is free-standing and has that mean ε, and the sunlight is AM1.5G. The sphere is far smaller than the wavelength, and a value for a range is a mean over photon energy.", "r²SCAN puts the filled d bands of Ag too high, so any transitions from them begin too low, in a true metal by some tenths of an eV.", "The lowest plasmon is taken as the first energy at which ε₁ rises through zero with an ε₂ under 2, or under 5 if that zero is sharp. The strongest peak of energy loss can lie far higher. Over 8 eV ε₁ often grazes zero, so the plasmon can be many eV wide, and another zero could have counted. Its energy hasn't been tested against measurement."], "caution": "The crystal's structure or ground state is in some doubt; see the notes after the results.", "structure": {"cell": {"a": 16.847, "b": 4.556, "c": 8.702, "beta": 116.44}, "sites": [["Sr", "4i", 0.1493, 0, 0.069], ["Mg", "4i", 0.0386, 0, 0.367], ["Mg", "4i", 0.3164, 0, 0.5501], ["Mg", "4i", 0.4042, 0, 0.3171], ["Ag", "4i", 0.1902, 0, 0.6776], ["Ag", "4i", 0.4813, 0, 0.832]], "relaxed_in": "r²SCAN", "starting_structure": "a calculated one from the Alexandria database"}, "values": {"unscreened_plasma_energy_of_free_electrons_eV": 4.73, "least_unscreened_plasma_energy_over_polarisations_eV": 3.71, "polarisation_of_plasmon_and_onset": "in the direction in which the crystal conducts best", "lowest_plasmon_eV": 9.32, "interband_onset_eV": null, "reflectance_percent": {"450 nm": 71, "550 nm": 79, "633 nm": 85, "650 nm": 85}, "permittivity_at_633_nm": {"ε1": -16, "ε2": 6.9}, "interband_ε2": {"0.5 eV": 140, "0.75 eV": 66, "1 eV": 34, "1.25 eV": 20, "1.5 eV": 14, "2 eV": 6.3, "3 eV": 3.9, "5 eV": 1.8}, "plasmonic_quality_−ε1/ε2_at_633_nm": 2.3, "colour_CIELAB": {"L*": 91, "a*": 2, "b*": 6, "C*": 6}, "sunlight_absorbed_by_an_opaque_piece_percent": 18, "daylight_through_a_10_nm_film_percent": 43, "width_of_hyperbolic_range_eV": 0.0, "absorption_of_a_small_sphere_in_water_um2_per_um3": {"400 to 700 nm": 25, "700 to 1350 nm": 2.2}, "mean_interband_ε2_from_800_to_2500_nm": 46}, "ground_state": {"method": "r²SCAN", "program": "dft", "energy_above_hull_meV_per_atom": 41, "magnetic_order": "none"}, "notes_on_the_results": {"notes": ["The free electrons' plasma energy is 4.73 eV (5.6 along b, 4.7 at 6° from a and 3.7 nearly perpendicular to the ab plane). The plasmon is given for light polarised in the direction in which the crystal conducts best. With the transitions between bands, the lowest plasmon lies at 9.32 eV, where that polarisation's ε₁ rises through zero and ε₂, with the free electrons' part, is 0.74.", "Up to 8 eV, the mean ε₂ of the transitions between bands has a local peak of 2.3 at 5.5 eV. For light polarised in the direction in which the crystal conducts best, the ε₂ of the transitions between bands is already over 1 at 0.3 eV, the lowest energy that is looked at, so no onset is given. A clear window, in which it stays under 1 just above the plasmon, is looked for only where the plasmon lies under 5 eV.", "At 633 nm, by axis, ε is −17 + 12i at 56° from c, −16 + 4.3i along b and −16 + 4.9i at 30° from a. Depending on the polarisation, the reflectance runs from 78 to 88%, a contrast of 11 points by the unrounded values.", "Between 0.5 and 5 eV, a small sphere of it in water absorbs with its most prominent peak at 4.20 eV, where its cross-section for each volume is 191 μm² per μm³ and ε is −2.9 + 1.8i for the polarisation that absorbs most. The sphere's plasmon needs ε₁ near −3.5 and a small ε₂.", "The remaining notes are on the crystal's structure and ground state.", "Another structure of this formula, one from Alexandria in space group P6/mmm, lies 41 meV per atom below the crystal."]}, "run_times": {"this_property": ["r²SCAN single point with independent-particle optics (12 atoms, 200 k-points, 100-point k-mesh for the optics, 174 bands, k·p interpolation between the k-points): 54 s on 16 vCPUs (Intel Xeon)."]}}